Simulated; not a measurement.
{"material": "amorphous As₃₁Sb₁₅Se₅₄", "family": "chalcogenide glasses", "design": {"Ge": 0, "As": 31, "Sb": 15, "Si": 0, "Ga": 0, "chalcogens": {"Se": 100}}, "nominal_atomic_percent": {"As": 31, "Sb": 15, "Se": 54.0}, "method": "One small cell of this glass, which a learned potential quenched from the melt. r²SCAN-D3 in the DFT code relaxed the atoms without spin, in a cell whose volume the potential had set, and HSE06 was run on the result. A gap lies between a cell's highest filled and lowest empty levels at Γ. The gap without tail states leaves about four orbitals per hundred atoms out of each band. The formation energy is from the elements' crystals, with no correction. The quench is many orders of magnitude faster than any real melt's, and the glass has no hydrogen or pores, so a deposited film may be denser or lighter. This composition may crystallise or unmix when it is really melted. In tests r²SCAN-D3 lowered the potential's resting cells by 20 to 75 meV/atom, so the potential's structures are approximate. No glass with Sb and without Ge was compared with measurements. In such selenides this potential has given Sb four Se at 2.72 Å, where measured Ge–Ga–Sb–Se glasses have three at 2.58 Å, so this network may be its artefact.", "check_against_measurements": "None of these values has been checked against measurements.", "atoms_in_the_cell": {"As": 26, "Sb": 12, "Se": 45}, "shows_crystalline_order": false, "formation_energy_ev_per_atom": -0.066, "r2scan_gap_ev": 0.465, "r2scan_gap_without_tail_states_ev": 1.558, "hse06_gap_ev": 0.691, "hse06_gap_without_tail_states_ev": 1.982, "relaxation": {"converged": true, "steps": 15, "energy_change_ev": -1.672, "largest_force_left_ev_per_angstrom": 0.037}, "structure_from_the_learned_potential": {"cubic_cell_side_angstrom": 13.616, "positions_angstrom": {"As": [[10.343, 12.082, 1.458], [12.435, 9.67, 8.297], [5.37, 10.677, 11.755], [2.667, 3.299, 8.596], [2.662, 7.607, 8.503], [3.547, 11.004, 3.942], [10.212, 4.827, 1.383], [8.254, 12.98, 8.495], [11.84, 4.923, 13.046], [8.331, 12.615, 10.96], [8.78, 8.733, 1.126], [5.164, 9.531, 1.388], [2.243, 7.211, 0.475], [1.959, 3.588, 5.217], [12.504, 11.928, 7.238], [12.651, 4.537, 9.271], [6.143, 0.15, 11.076], [10.511, 9.22, 6.789], [11.712, 12.715, 9.48], [10.461, 7.212, 2.178], [12.523, 3.136, 3.452], [3.645, 5.806, 11.086], [11.916, 1.585, 0.345], [3.905, 10.307, 9.61], [7.391, 2.778, 9.089], [8.663, 4.944, 9.333]], "Sb": [[11.46, 6.062, 5.652], [4.675, 13.295, 0.518], [9.418, 1.6, 3.074], [2.327, 11.333, 7.48], [8.44, 6.929, 12.609], [13.18, 9.896, 13.116], [0.547, 1.519, 10.79], [4.542, 5.782, 3.044], [0.798, 12.335, 2.043], [5.819, 1.542, 3.786], [1.943, 4.504, 0.087], [6.15, 4.381, 6.295]], "Se": [[0.484, 1.766, 4.691], [7.895, 0.13, 4.543], [3.068, 3.543, 3.053], [13.194, 2.39, 8.395], [10.362, 11.559, 6.196], [11.153, 2.833, 12.002], [3.307, 13.237, 2.857], [6.98, 6.157, 10.51], [11.233, 13.07, 13.037], [5.249, 8.504, 12.77], [11.985, 10.335, 1.804], [6.211, 1.643, 1.214], [2.02, 9.036, 10.385], [7.485, 10.376, 10.692], [7.077, 3.865, 3.876], [1.876, 10.837, 0.226], [4.378, 11.899, 6.015], [7.189, 2.313, 11.429], [6.876, 8.169, 2.468], [4.628, 6.337, 5.58], [5.908, 0.013, 8.659], [13.505, 7.486, 0.441], [6.52, 11.509, 1.102], [13.223, 5.41, 3.837], [13.519, 6.05, 7.746], [8.078, 4.746, 0.347], [0.329, 12.566, 10.368], [1.91, 8.929, 6.598], [3.523, 2.249, 6.559], [4.621, 4.583, 9.208], [1.168, 10.832, 4.181], [3.061, 1.494, 10.143], [1.326, 4.966, 11.15], [4.94, 8.457, 8.535], [9.22, 6.602, 4.1], [12.131, 8.556, 5.162], [4.398, 4.426, 12.918], [8.233, 5.809, 7.13], [2.52, 7.442, 2.841], [10.654, 2.91, 4.969], [10.824, 6.532, 11.595], [0.69, 1.402, 0.161], [9.35, 1.522, 8.465], [11.379, 13.46, 3.133], [11.051, 10.463, 10.096]]}}, "structure_relaxed_by_dft": {"cubic_cell_side_angstrom": 13.616, "positions_angstrom": {"As": [[10.233, 12.059, 1.474], [12.539, 9.541, 8.624], [5.419, 10.661, 11.542], [2.557, 3.274, 8.613], [2.531, 7.569, 8.661], [3.41, 11.115, 3.755], [10.16, 5.057, 1.365], [7.781, 12.95, 7.99], [11.943, 5.039, 13.241], [8.348, 12.5, 10.37], [8.86, 8.865, 1.188], [5.169, 9.636, 1.265], [2.309, 7.268, 0.577], [2.086, 3.73, 5.16], [12.54, 11.842, 7.581], [12.582, 4.266, 9.286], [6.262, 0.105, 11.043], [10.712, 9.013, 7.007], [11.655, 12.566, 9.786], [10.421, 7.378, 2.279], [12.53, 2.976, 3.446], [3.932, 5.659, 11.191], [11.667, 1.608, 0.461], [3.904, 10.259, 9.574], [7.344, 2.734, 9.047], [8.74, 4.766, 9.373]], "Sb": [[11.299, 5.945, 5.442], [4.58, 13.435, 0.416], [9.377, 1.638, 3.209], [2.326, 11.389, 7.11], [8.647, 7.366, 12.34], [13.407, 9.872, 13.016], [0.382, 1.418, 10.79], [4.812, 5.722, 2.93], [0.676, 12.666, 1.891], [5.77, 1.573, 3.799], [1.814, 4.619, 0.119], [6.43, 4.273, 6.235]], "Se": [[0.629, 1.885, 4.756], [7.8, 0.059, 4.473], [3.254, 3.553, 3.024], [13.066, 2.071, 8.385], [10.451, 11.343, 6.446], [11.139, 2.964, 12.17], [3.222, 13.449, 2.736], [7.079, 6.107, 10.39], [10.589, 13.347, 13.049], [5.399, 8.572, 12.662], [12.12, 10.524, 1.6], [6.158, 1.708, 1.218], [2.091, 9.026, 10.573], [7.425, 10.262, 10.336], [7.247, 3.782, 3.79], [1.981, 11.0, 0.317], [4.609, 11.552, 5.769], [7.346, 2.223, 11.382], [6.857, 8.458, 2.466], [4.925, 6.246, 5.478], [5.551, 0.075, 8.726], [0.003, 7.733, 0.888], [6.404, 11.714, 1.061], [13.07, 5.314, 3.586], [13.316, 5.693, 7.738], [8.219, 5.176, 0.056], [0.35, 12.432, 10.526], [1.688, 8.89, 6.834], [3.468, 2.274, 6.574], [4.562, 4.501, 9.152], [1.193, 11.263, 4.641], [2.925, 1.478, 10.154], [1.476, 5.286, 11.198], [4.853, 8.265, 8.674], [9.107, 6.649, 4.115], [12.193, 8.388, 5.22], [4.347, 4.236, 13.103], [8.493, 5.611, 7.105], [2.808, 7.409, 2.943], [10.772, 2.746, 5.111], [11.141, 6.698, 11.73], [0.518, 1.23, 0.355], [9.075, 1.4, 8.032], [11.266, 13.375, 3.198], [10.915, 10.337, 10.326]]}}, "run_times": ["a learned potential's quench at 0.5 K/ps in LAMMPS, 4 melts to a run, 4 runs (400 atoms): 4,752 to 6,638 s each on 4 vCPUs (AMD EPYC, Intel Xeon).", "a learned potential's quench of 6 small cells in LAMMPS (78 atoms): 213 s on 4 vCPUs (AMD EPYC).", "r²SCAN-D3 relaxation, 6 runs (78 to 83 atoms): 299 to 525 s each on 16 vCPUs (Intel Xeon).", "r²SCAN-D3 single point, 6 runs (78 to 83 atoms): 12 to 27 s each on 16 vCPUs (AMD EPYC, Intel Xeon).", "HSE06 single point, 6 runs (78 to 83 atoms): 31 to 94 s each on 16 vCPUs (AMD EPYC, Intel Xeon)."]}